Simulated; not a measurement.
{"formula": "SrSn2Se3", "space_group": "Immm", "property": "surface energy and band edges", "of": {"face": "(1 0 3)", "termination": "SrSn2Se3, with SrSn2Se3 at 3.05 Å beneath it as cut"}, "method": {"name": "r²SCAN+rVV10 on a slab, with HSE06 for the band edges that are marked so", "program": "dft", "known_error": "In our tests on ten faces, ionisation energies were on average 0.4 eV off in HSE06 and 0.8 in r²SCAN, and up to 1.1 and 1.7 too low (MgO), and seven faces' affinities 0.3 and 0.4 eV off on average, and up to 0.9 and 1.2; the surface energy is untested."}, "notes": ["The cut breaks 7.2 Sn–Se (3.02 to 3.04 Å) and 3.6 Sr–Se (3.09 Å) bonds per nm², for the two new faces together.", "The slab is bare and stoichiometric. A learned potential (PET-OMat) chose its cut and starting positions, from which r²SCAN+rVV10 relaxed it, with its middle held. A reconstruction may have been missed.", "The values leave out spin–orbit coupling."], "caution": "Some of these results are doubtful; see the notes after them.", "structure": {"cell": {"a": 4.309, "b": 6.078, "c": 12.957}, "sites": [["Sr", "2a", 0, 0, 0], ["Sn", "4i", 0, 0, 0.3343], ["Se", "2d", 0.5, 0, 0.5], ["Se", "4j", 0.5, 0, 0.1714]], "relaxed_in": "r²SCAN+rVV10", "starting_structure": "a calculated one from the Alexandria database", "slab": {"atoms": 42, "thickness_A": 21.4, "surface_cell": {"a": 6.08, "b": 9.64, "gamma": 108.4}}}, "values": {"surface_energy_J_per_m2": 0.35, "ionisation_energy_eV": 3.78, "electron_affinity_eV": 3.08, "ionisation_energy_hse06_eV": 3.87, "electron_affinity_hse06_eV": 2.95, "gap_at_face_eV": 0.7, "tensile_surface_stress_averaged_over_directions_N_per_m": 0.0, "outer_atoms_move_out_from_slab_middle_A": {"Se": -0.05, "Sn": -0.11, "Sr": 0.01}}, "ground_state": {"method": "r²SCAN+rVV10", "program": "dft", "energy_above_hull_meV_per_atom": 56, "magnetic_order": "none"}, "notes_on_the_results": {"notes": ["The final run, on a finer mesh than the relaxation's, leaves forces of up to 0.09 eV/Å, so the moves are rough.", "The remaining notes are on the crystal's structure and ground state.", "At its size, the gap in r²SCAN+rVV10 is typically 20 to 40% too narrow, by our tests, and can be under half the real one."]}, "run_times": {"this_property": ["The learned potential PET-OMat, first guess at the structure, which DFT may not use (6 atoms): 9 s on 4 vCPUs (AMD EPYC).", "The learned potential PET-OMat, screening and relaxations of candidate slabs, 3 runs (at most 128 atoms): from 36 s (1 face) to 3.0 min (14 faces) on 16 vCPUs (AMD EPYC), summing to 4.3 min.", "r²SCAN+rVV10 relaxation in a fixed cell, 10 runs (cell with vacuum): from 13 s (12 atoms, 24 k-points, 8 steps) to 2.3 min (72 atoms, 8 k-points, 7 steps) on 16 vCPUs, summing to 8.9 min.", "r²SCAN+rVV10 single point, 12 runs: from 14 s (12 atoms, 120 k-points) to 99 s (72 atoms, 15 k-points, cell with vacuum) on 16 vCPUs (Intel Xeon), summing to 8.3 min.", "r²SCAN+rVV10 single point, 8 runs: from 17 s (6 atoms, 225 k-points) to 40 s (24 atoms, 9 k-points, cell with vacuum) on 4 vCPUs (Intel Xeon), summing to 3.6 min.", "r²SCAN+rVV10 single point with band energies, 5 runs (cell with vacuum): from 48 s (18 atoms, 35 k-points, bands at 26 k-points) to 2.8 min (72 atoms, 15 k-points, bands at 14 k-points) on 16 vCPUs (Intel Xeon), summing to 6.9 min.", "r²SCAN+rVV10 single point with band energies (6 atoms, 135 k-points, bands at 1 k-point): 10 s on 4 vCPUs (Intel Xeon).", "HSE06 single point with band energies (6 atoms, 135 k-points, bands at 8 k-points): 14 s on 16 vCPUs (AMD EPYC).", "HSE06 single point, 5 runs (cell with vacuum): from 34 s (12 atoms, 12 k-points) to 9.3 min (48 atoms, 6 k-points) on 16 vCPUs (Intel Xeon), summing to 17 min.", "Together these used 12 vCPU-hours.", "These runs were for 5 cuts of its faces together."]}}